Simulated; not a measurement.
{"formula": "Ca2B5O9Cl·H2O", "space_group": "P1", "property": "effective masses", "method": {"name": "r²SCAN without spin–orbit coupling or phonons, as the bare bands' conductivity masses, averaged over each edge's carriers at 300 K", "program": "The DFT code and BoltzTraP2 26.3.1", "known_error": "We have no test on bands as narrow as its holes', whose masses depend strongly on the functional, and whose real carriers often hop as small polarons, while in our tests the electrons' masses of 12 semiconductors were 8% off HSE06's."}, "notes": ["A carrier's mass is the harmonic mean over directions.", "The distance to the next band is the least at one k-point, among the states within 0.1 eV of the edge.", "A density-of-states mass gives the effective density of states at 300 K, and can lie under the conductivity mass where a band isn't parabolic.", "Values are capped at 50 mₑ. A heavier mass is only rough, and the interpolation's noise can make it far too light.", "Coordinates of k are in the reciprocal axes of the conventional cell.", "The remaining notes are on the crystal's structure and ground state.", "The gap in r²SCAN is typically 20 to 30% too narrow, by our tests."], "values": {"electron_mass_mₑ": 0.61, "electron_masses_by_direction_mₑ": {"at 10° from a": 0.53, "at 2° from the normal to the ac plane": 0.64, "at 10° from the normal to the ab plane": 0.66}, "electron_density_of_states_mass_mₑ": 0.59, "effective_density_of_conduction_states_at_300_K_per_cm3": 1.1e+19, "conduction_bottom_at": "Γ", "distance_to_the_next_conduction_band_eV": 0.24, "hole_mass_mₑ": 17, "hole_masses_by_direction_mₑ": {"at 5° from b": 8.5, "at 18° from c": 22, "at 18° from the normal to the bc plane": "over 50"}, "hole_density_of_states_mass_mₑ": 10, "effective_density_of_valence_states_at_300_K_per_cm3": 8e+20, "valence_top_at": "zone-boundary point k = (0.5, 0.5, 0)", "distance_to_the_next_valence_band_eV": 0.03}, "structure": {"cell": {"a": 6.292, "b": 6.48, "c": 17.49, "alpha": 84.04, "beta": 79.78, "gamma": 61.06}, "sites": [["Ca", "1a", 0, 0, 0], ["Ca", "1a", 0.0332, 0.4688, 0.152], ["Ca", "1a", 0.2106, 0.9092, 0.6691], ["Ca", "1a", 0.3111, 0.0375, 0.3379], ["Ca", "1a", 0.3616, 0.4742, 0.4852], ["Ca", "1a", 0.704, 0.4557, 0.8187], ["H", "1a", -0.0272, 0.9532, 0.1727], ["H", "1a", 0.4523, 0.9931, 0.8398], ["H", "1a", 0.6468, 0.937, 0.5115], ["H", "1a", 0.7347, 0.8868, 0.8303], ["H", "1a", 0.7218, 0.9881, 0.1545], ["H", "1a", 0.8223, 0.0448, 0.4972], ["B", "1a", 0.1515, 0.4347, 0.8604], ["B", "1a", 0.2361, 0.5876, 0.3276], ["B", "1a", 0.262, 0.4282, 0.7106], ["B", "1a", 0.371, 0.3228, 0.9707], ["B", "1a", 0.465, 0.4745, 0.1938], ["B", "1a", 0.5182, 0.8781, 0.9978], ["B", "1a", 0.5694, 0.4773, 0.0437], ["B", "1a", 0.6096, 0.0303, 0.6662], ["B", "1a", 0.6847, 0.364, 0.3035], ["B", "1a", 0.6819, 0.3642, 0.661], ["B", "1a", 0.7921, 0.4867, 0.5273], ["B", "1a", 0.829, 0.9197, 0.3348], ["B", "1a", 0.8848, 0.5143, 0.3775], ["B", "1a", 0.9066, 0.5894, 0.6365], ["B", "1a", 0.9232, 0.5454, 0.9934], ["O", "1a", 0.0719, 0.8466, 0.3347], ["O", "1a", 0.1112, 0.4459, 0.7863], ["O", "1a", 0.109, 0.6049, 0.6568], ["O", "1a", 0.1365, 0.4593, 0.3834], ["O", "1a", 0.151, 0.507, 0.0131], ["O", "1a", 0.2571, 0.5209, 0.2469], ["O", "1a", 0.3487, 0.1025, 0.9827], ["O", "1a", 0.3636, 0.1852, 0.6813], ["O", "1a", 0.3702, 0.3801, 0.8838], ["O", "1a", 0.4293, 0.7203, 0.0112], ["O", "1a", 0.434, 0.4641, 0.1198], ["O", "1a", 0.4649, 0.546, 0.3472], ["O", "1a", 0.4588, 0.4823, 0.7173], ["O", "1a", 0.5899, 0.3029, 0.9918], ["O", "1a", 0.6038, 0.8563, 0.8216], ["O", "1a", 0.6274, 0.4464, 0.5814], ["O", "1a", 0.6617, 0.0723, 0.4888], ["O", "1a", 0.6641, 0.1416, 0.3153], ["O", "1a", 0.6649, 0.81, 0.6475], ["O", "1a", 0.6823, 0.4223, 0.2175], ["O", "1a", 0.7402, 0.7616, 0.3493], ["O", "1a", 0.7581, 0.4841, 0.4533], ["O", "1a", 0.7612, 0.8058, 0.9967], ["O", "1a", 0.7793, 0.1035, 0.6664], ["O", "1a", 0.8198, 0.4242, 0.0506], ["O", "1a", 0.871, 0.4026, 0.6806], ["O", "1a", 0.904, 0.3459, 0.3236], ["O", "1a", 0.8998, 0.9033, 0.1389], ["O", "1a", 0.9494, 0.467, 0.9142], ["O", "1a", 0.9575, 0.5397, 0.5503], ["Cl", "1a", 0.0408, 0.9708, 0.835], ["Cl", "1a", 0.2143, 0.9561, 0.5041], ["Cl", "1a", 0.3512, 1.0015, 0.1783]], "relaxed_in": "r²SCAN", "starting_structure": "a measured one from the Crystallography Open Database"}, "ground_state": {"method": "r²SCAN", "program": "dft", "energy_above_hull_meV_per_atom": 0, "magnetic_order": "none"}, "notes_on_the_results": {"notes": ["Holes, whose edge lies at the zone-boundary point k = (0.5, 0.5, 0): 8.50 mₑ at 5° from b, 21.8 at 18° from c and 86 at 18° from the normal to the bc plane, with a harmonic mean of 17.1. Their density-of-states mass, with all bands and valleys, is 10.0 mₑ. At the edge's own wavevector, the next band lies 0.14 eV lower. Among the states within 0.1 eV of the edge, that vertical distance falls to about 0.03 eV."]}, "run_times": {"this_property": ["r²SCAN single point with band energies, 7 runs (60 atoms, 24 k-points): from 22 s (bands at 1 k-point) to 5.1 min (bands at 320 k-points) on 16 vCPUs (AMD EPYC), summing to 19 min.", "BoltzTraP2, band interpolation and Boltzmann transport (60 atoms, 10 bands, 585 irreducible k-points): 24 s on 4 vCPUs (AMD EPYC).", "Together these used 5.1 vCPU-hours."]}}